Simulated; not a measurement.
{"formula": "EuAu3In3", "space_group": "Pmmn", "property": "Mössbauer parameters", "of": {"nucleus": "197Au"}, "method": {"name": "r²SCAN", "program": "dft", "known_error": "Those of linear gold(I) were 11 to 38% too small, and those of square-planar gold(III) up to 1.9 mm/s off, most of all where the measured one is near zero. These runs use the DFT code's usual PAW data, as the ground state did."}, "notes": ["The hyperfine field rests on the calculated magnetic order, leaves out its orbital and dipolar parts, which can be as large, and isn't given as a value. It has hardly been tested at this nucleus, and may be several times off.", "Spin–orbit coupling is left out, which can move the gradients at and beside Eu, Au and In. In our tests it moved some heavy elements' by next to nothing, and Bi's in Bi₂Se₃ by over half.", "The gradients are those of the magnetic state, whose order, uneven filling of the orbitals or slight distortion can give a site a gradient or an asymmetry that the structure's symmetry forbids.", "Where the asymmetry is near 1, the signs and Vzz's axis say little.", "The line was fitted to shifts from −1.47 to +2.45 mm/s, so one outside that range may be further off.", "The remaining notes are on the crystal's structure and ground state.", "r²SCAN puts Eu's filled 4f levels too high, which narrows the gap of a compound of divalent Eu or closes it, and its volume can be 5% too small.", "r²SCAN can choose the wrong magnetic order in a metal."], "caution": "The crystal's structure or ground state is in some doubt; see the notes after the results.", "structure": {"origin_choice": 2, "cell": {"a": 4.558, "b": 7.72, "c": 9.183}, "sites": [["Eu", "2a", 0.25, 0.25, 0.2248], ["Au", "2b", 0.25, 0.75, 0.4473], ["Au", "4e", 0.25, 0.0151, 0.9092], ["In", "2b", 0.25, 0.75, 0.1325], ["In", "4e", 0.25, 0.0492, 0.6153]], "relaxed_in": "r²SCAN", "starting_structure": "a calculated one from the Materials Project"}, "values": {"sites": {"Au1": {"isomer_shift_mm_per_s": null, "quadrupole_splitting_mm_per_s": 1.0, "Vzz_1e21_V_per_m2": 8.56, "asymmetry": 0.81, "Vzz_axis": "along c (towards a neighbouring In)", "contact_hyperfine_field_T": null}, "Au2": {"isomer_shift_mm_per_s": null, "quadrupole_splitting_mm_per_s": 2.61, "Vzz_1e21_V_per_m2": 24.2, "asymmetry": 0.32, "Vzz_axis": "at 88° to its shortest bond (to In)", "contact_hyperfine_field_T": null}}}, "ground_state": {"method": "r²SCAN", "program": "dft", "energy_above_hull_meV_per_atom": 0, "magnetic_order": "antiferromagnetic", "kind_of_order_is_decided_in_this_method": false}, "notes_on_the_results": {"notes": ["The parameters are for atoms at rest. Velocities are for the γ ray of 77.3 keV. The splitting has the sign of eQVzz, for the ground level's tabulated quadrupole moment Q of +547 mb (Stone, IAEA, INDC(NDS)-0833, 2021). A site's number counts its element's sites in the structure's order.", "At Au1 the isomer shift comes out as +3.67 mm/s.", "At Au1 the calculation gives a contact hyperfine field of size 6.8 T.", "At Au2 the isomer shift comes out as +3.77 mm/s.", "At Au2 the calculation gives a contact hyperfine field of size 3.3 T.", "By Löwdin's projections in the DFT code, Au1's d orbitals hold 9.60 electrons, and dxy + dx²−y² − (dxz + dyz)/2 − dz² is −0.03, with z along the axis of Vzz; Au2's d orbitals hold 9.67 electrons, and dxy + dx²−y² − (dxz + dyz)/2 − dz² is −0.02, with z along the axis of Vzz. These counts move charge from anions to cations, so they compare only between sites with like neighbours, and to about 0.03 electron. A positive imbalance makes Vzz more positive, but uneven p orbitals, which aren't counted, often outweigh it.", "The isomer shift is against a source in Pt, from the density at the nucleus by a straight line that is fitted to the measured shifts of 12 sites. It misses those by nearly a fifth of their range, so the shift isn't given as a value.", "The remaining notes are on the crystal's structure and ground state.", "The magnetic order is undecided, since the lowest states are too close to rank with confidence.", "Spin–orbit coupling takes the ground state's density of states at the Fermi level from 0.41 to 0.51 per eV per atom."]}, "run_times": {"this_property": ["r²SCAN single point with electric field gradients (28 atoms, 160 k-points, spin-polarised): 5.7 min on 16 vCPUs (Intel Xeon).", "r²SCAN single point with electric field gradients on a coarser k-mesh as a check (28 atoms, 90 k-points, spin-polarised): 84 s on 16 vCPUs (Intel Xeon).", "r²SCAN single point (28 atoms, 160 k-points, spin-polarised): 3.6 min on 16 vCPUs (AMD EPYC).", "Together these used 2.9 vCPU-hours."]}}